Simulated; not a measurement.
{"formula": "CoPt3O6", "space_group": "Cmmm", "property": "magnetic ordering temperature, exchange couplings and magnons", "method": {"name": "r²SCAN+U (U = 2.3 eV on Co) fit to collinear orders' energies, with a classical Monte Carlo", "program": "The DFT code and UppASD 6.0.2", "known_error": "On oxides and fluorides with a U it was mostly too low, and came within a quarter of the measured ordering temperature for 7 of 9 in our first test but only 1 of 11 in a second, where it gave 0.1 to 2 times the measured one, and it was far too high for a ferromagnetic iodide."}, "notes": ["The couplings are from the energies of collinear orders, with the relaxed crystal held. 16 runs were made, in cells of up to 40 atoms. The k-meshes have 45 to 105 points.", "The magnons are from linear spin-wave theory without anisotropy.", "The Curie–Weiss temperature is much rougher than an ordering temperature, and can have the wrong sign where couplings compete.", "A coupling's neighbours are the number of such pairs that an atom of its first site has, on average.", "With the same couplings, quantum spins S would have mean-field and Curie–Weiss temperatures (S + 1)/S times as large as these classical ones.", "With a U the couplings and magnons may still be too strong. Classical spins order too low, which can hide that in the temperature.", "The values leave out spin–orbit coupling.", "The remaining notes are on the crystal's structure and ground state.", "In our tests on oxides, the gap in r²SCAN with a U missed measured ones by 0.5 eV on average, and was about as often too wide as too narrow.", "r²SCAN+U can choose the wrong magnetic order, or give one to a crystal that really has none."], "caution": "Some of these results are doubtful; see the notes after them.", "structure": {"cell": {"a": 7.067, "b": 9.928, "c": 3.187}, "sites": [["Co", "2a", 0, 0, 0], ["Pt", "2b", 0.5, 0, 0], ["Pt", "4f", 0.25, 0.25, 0.5], ["O", "4j", 0, 0.1482, 0.5], ["O", "8p", 0.2133, 0.3725, 0]], "relaxed_in": "r²SCAN+U (U = 2.3 eV on Co)", "starting_structure": "a calculated one from the Materials Project"}, "values": {"neel_temperature_K": 10, "mean_field_temperature_K": 15, "curie_weiss_temperature_K": -13, "model_keeps_the_order": true, "magnon_bandwidth_meV": 3.1, "fastest_magnon_speed_km_per_s": 1.4, "slowest_magnon_speed_km_per_s": 0.74, "mean_spins_with_what_they_induce_μB": {"Co": 3.0}, "chief_couplings": [{"pair": "Co–Co", "distance_Å": 3.19, "neighbours": 2, "spins": "opposed", "J_meV": -1.01}, {"pair": "Co–Co", "distance_Å": 6.09, "neighbours": 4, "spins": "opposed", "J_meV": -0.38}, {"pair": "Co–Co", "distance_Å": 6.37, "neighbours": 2, "spins": "parallel", "J_meV": -0.14}, {"pair": "Co–Co", "distance_Å": 6.88, "neighbours": 8, "spins": "parallel", "J_meV": 0.07}]}, "ground_state": {"method": "r²SCAN+U", "program": "dft", "energy_above_hull_meV_per_atom": 0, "magnetic_order": "antiferromagnetic"}, "notes_on_the_results": {"notes": ["They are fitted to E = −Σ J e·e over pairs of unit vectors, so a positive J favours parallel spins. There are 5 couplings, out to 7.1 Å, which take in those of longer bonds. Of the couplings, 1 is too small to tell from none, and taken as none. The fit misses the energies by 0.06 meV per spin, where those energies span 3.6 meV per spin. So large a misfit could hide weak couplings that matter, so the results are rough.", "All of one atom's couplings add up to: Co +3.84 meV. In such a sum each counts as positive where it favours this order. In the model, parallel spins lie 3.6 meV per spin above this order, with the structure held.", "In the model this order is stable against every small turn, so no spiral, canting or other order lies lower."]}, "run_times": {"this_property": ["r²SCAN+U single point, 4 runs (20 atoms, spin-polarised): from 32 s (75 k-points) to 61 s (84 k-points) on 4 vCPUs (AMD EPYC), summing to 3.3 min.", "r²SCAN+U single point, 12 runs (spin-polarised): from 13 s (20 atoms, 105 k-points) to 51 s (40 atoms, 48 k-points) on 16 vCPUs (AMD EPYC), summing to 5.9 min.", "UppASD, classical Heisenberg Monte Carlo temperature scan with the model's ground state and spin waves (2 spins and 16 couplings per cell, supercells of some thousands of spins): 17 s on 16 vCPUs (Intel Xeon).", "Together these used 1.9 vCPU-hours."]}}